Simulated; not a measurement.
{"formula": "Zn2Ni3O8", "space_group": "C2/m", "property": "surface energy and band edges", "of": {"face": "(1 1 0)", "termination": "O, with O at 0.25 Å and Zn at 0.48 Å beneath it as cut"}, "method": {"name": "r²SCAN+U (U = 2.4 eV on Ni) on a slab, with HSE06 for the band edges that are marked so", "program": "dft", "known_error": "In our tests on ten faces, ionisation energies were on average 0.4 eV off in HSE06 and 0.8 in r²SCAN, and up to 1.1 and 1.7 too low (MgO), and seven faces' affinities 0.3 and 0.4 eV off on average, and up to 0.9 and 1.2; the surface energy is untested. No slab in those tests had a U."}, "notes": ["The slab has no spin, so any moment that Ni would take up at the face is left out.", "The band edges are the crystal's own, and leave out the face's states in the gap.", "The cut breaks 7.6 Ni–O (1.83 Å) and 7.6 Zn–O (2.01 Å) bonds per nm², for the two new faces together.", "With a U, the d or f electrons at a face may have several states, and no other was sought.", "The slab is bare and stoichiometric. A learned potential (PET-OMat) chose its cut and starting positions, from which r²SCAN+U relaxed it, with its middle held. A reconstruction may have been missed.", "The remaining notes are on the crystal's structure and ground state.", "In a compound of low-spin Fe, Co or Ni without moments, the gap in r²SCAN+U can be too wide as well as too narrow."], "caution": "Some of these results are doubtful; see the notes after them.", "values": {"surface_energy_J_per_m2": 1.43, "ionisation_energy_eV": 7.28, "electron_affinity_eV": 6.22, "ionisation_energy_hse06_eV": 8.22, "electron_affinity_hse06_eV": 5.91, "gap_at_face_eV": 0.53, "filled_surface_states_above_valence_top_eV": 0.27, "empty_surface_states_below_conduction_bottom_eV": 0.26, "tensile_surface_stress_averaged_over_directions_N_per_m": 1.6, "outer_atoms_move_out_from_slab_middle_A": {"O": 0.06}}, "structure": {"cell": {"a": 9.675, "b": 5.577, "c": 4.802, "beta": 103.52}, "sites": [["Zn", "4i", 0.2908, 0, 0.8847], ["Ni", "2a", 0, 0, 0], ["Ni", "4h", 0, 0.2516, 0.5], ["O", "4i", 0.1011, 0, 0.3791], ["O", "4i", 0.392, 0, 0.5816], ["O", "8j", 0.1132, 0.2262, 0.8712]], "relaxed_in": "r²SCAN+U (U = 2.4 eV on Ni)", "starting_structure": "a calculated one from the Alexandria database", "slab": {"atoms": 65, "thickness_A": 24.0, "surface_cell": {"a": 4.8, "b": 5.58, "gamma": 78.3}}}, "ground_state": {"method": "r²SCAN+U", "program": "dft", "energy_above_hull_meV_per_atom": 81, "magnetic_order": "none"}, "notes_on_the_results": {"notes": ["The band edges in HSE06 rest on its gap for the crystal, of 2.32 eV. If this gap lies between the filled and the empty d levels of Ni, HSE06 may overstate it, since in pyrite it sets such levels over 1 eV farther apart than GW does (Zhang and Jiang, 2021, Front. Chem. 9, 747972).", "Another cut of this face, which the learned potential puts about as low or lower, wasn't calculated to the end or failed a check."]}, "run_times": {"this_property": ["The learned potential PET-OMat, first guess at the structure, which DFT may not use (13 atoms): 12 s on 4 vCPUs (AMD EPYC).", "The learned potential PET-OMat, screening and relaxations of candidate slabs, 3 runs (at most 128 atoms): from 58 s (1 face) to 7.0 min (14 faces) on 16 vCPUs (AMD EPYC), summing to 9.1 min.", "r²SCAN+U relaxation in a fixed cell (39 atoms, 12 k-points, cell with vacuum, 5 steps): 55 s on 4 vCPUs (Intel Xeon Platinum 8488C).", "r²SCAN+U relaxation in a fixed cell, 5 runs (cell with vacuum): from 20 s (65 atoms, 20 k-points, 3 steps) to 2.9 min (156 atoms, 6 k-points, 7 steps) on 16 vCPUs, summing to 5.5 min.", "r²SCAN+U single point, 7 runs: from 17 s (13 atoms, 120 k-points) to 17 min (104 atoms, 12 k-points, cell with vacuum) on 4 vCPUs, summing to 21 min.", "r²SCAN+U single point, 9 runs: from 8 s (39 atoms, 12 k-points, cell with vacuum) to 9.9 min (65 atoms, 120 k-points, cell with vacuum) on 16 vCPUs, summing to 16 min.", "r²SCAN+U single point with band energies, 3 runs (cell with vacuum): from 27 s (65 atoms, 20 k-points, bands at 28 k-points) to 2.1 min (65 atoms, 36 k-points, bands at 38 k-points) on 16 vCPUs, summing to 4.5 min.", "r²SCAN+U single point with band energies, 2 runs (13 atoms, bands at 1 k-point): 9 s (60 k-points) and 13 s (135 k-points) on 4 vCPUs (Intel Xeon).", "HSE06 single point with band energies (13 atoms, 135 k-points, bands at 5 k-points): 27 s on 16 vCPUs (AMD EPYC).", "HSE06 single point, 3 runs (cell with vacuum): from 45 s (39 atoms, 9 k-points) to 2.4 min (104 atoms, 4 k-points) on 16 vCPUs, summing to 5.0 min.", "Together these used 12 vCPU-hours.", "These runs were for 4 cuts of its faces together."]}}